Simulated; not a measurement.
{"formula": "La3Al4Si4", "space_group": "Immm", "property": "orbital make-up of the electronic states", "method": {"name": "r²SCAN, with Löwdin's projections of the states", "program": "our DFT code", "known_error": "In our tests on 61 crystals, our DFT code and VASP agreed within 0.05 eV on a centre and 1 point on a share nine times in ten, but another choice of orbitals often changes a share by 10 to 60% of itself, and typically moves a centre by 0.1 eV, or by 0.3 for an early metal's d and 0.7 for a metal's p."}, "notes": ["Our DFT code projects the states on free atoms' orbitals, made orthogonal by Löwdin's method, and our own script averages over energy, so counts and shares are approximate.", "A shell's centre is the mean energy of the middle 80% of its filled states, over all its element's atoms, and its marks are the means around their 10% and 90% points. Its count includes its share of the bonds, so a formally empty shell has one too.", "Energies are from the Fermi level, and states are counted down to −12 eV, or −17 for La 5d, Al 3p and Si 3p. A shell may have gaps between its marks, so its centre is a mean and needn't be a level. Weight in a distant band can pull a mark far out, and the centre too.", "Densities of states are of both spins, and are converged to about 5%, except beside narrow peaks and in dips. Those at the Fermi level are averaged over about 0.1 eV, so beside a steep edge they take in its tail.", "The rest of the states lies in shells that aren't named, such as most elements' outer s, or in no orbital, as between the atoms. Most metals' empty p shells aren't projected on, so their neighbours' counts and shares take in part of that weight.", "The d shell of La is wide enough to take in part of the neighbours' states, so its weight in the filled states and at the Fermi level can be too high.", "The f shell of La is empty in the free atom, so its count is mixed in from other states, and its weight in the filled states and at the Fermi level depends much on the projection."], "values": {"filled_shells": {"La 5d": {"electrons_per_atom": 2.3, "centre_eV": -2.41, "lower_mark_eV": -7.3, "upper_mark_eV": -0.4}, "La 4f": {"electrons_per_atom": 0.2, "centre_eV": -1.61, "lower_mark_eV": -5.3, "upper_mark_eV": -0.1}, "Al 3p": {"electrons_per_atom": 2.0, "centre_eV": -4.04, "lower_mark_eV": -9.5, "upper_mark_eV": -0.9}, "Si 3p": {"electrons_per_atom": 2.9, "centre_eV": -3.68, "lower_mark_eV": -6.7, "upper_mark_eV": -1.6}}, "states_at_the_fermi_level_per_eV_per_atom": 0.52, "mean_states_per_eV_per_atom_in_ranges_from_the_fermi_level": {"−1.5 to 0 eV": 0.39, "−0.3 to 0 eV": 0.52, "0 to 0.3 eV": 0.58, "0 to 1.5 eV": 0.65}, "shares_at_the_fermi_level_percent": {"La 5d": 34, "Al 3p": 18, "Si 3p": 14, "La 4f": 9, "the rest": 25}, "states_at_the_fermi_level_per_eV_per_atom_of_its_element": {"La 5d": 0.65, "La 4f": 0.17, "Al 3p": 0.26, "Si 3p": 0.2}}, "structure": {"cell": {"a": 4.203, "b": 4.38, "c": 25.55}, "sites": [["La", "2a", 0, 0, 0], ["La", "4j", 0.5, 0, 0.143], ["Al", "4i", 0, 0, 0.2492], ["Al", "4j", 0.5, 0, 0.4045], ["Si", "4i", 0, 0, 0.453], ["Si", "4j", 0.5, 0, 0.306]], "relaxed_in": "r²SCAN", "starting_structure": "a calculated one from the Alexandria database"}, "ground_state": {"method": "r²SCAN", "program": "our DFT code", "energy_above_hull_meV_per_atom": 68, "magnetic_order": "none"}, "notes_on_the_results": {"notes": ["Within 1.5 eV of the Fermi level the density of states, per eV and atom and averaged over about 0.1 eV, is highest (0.92) at the upper end of that range. Within 1.5 eV of the Fermi level it is lowest (0.21) at −0.65 eV.", "The remaining notes are on the crystal's structure and ground state.", "The crystal's relaxation began in space group C2/m with 11 atoms in the primitive cell, and ended within 0.03 Å of the higher symmetry of space group Immm."]}, "run_times": {"this_property": ["Our DFT code, r²SCAN single point with density of states (11 atoms, 648 k-points, 3,840-point k-mesh for the density of states): 85 s on 16 vCPUs (AMD EPYC)."]}}